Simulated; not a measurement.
{"formula": "TiNb15", "space_group": "Pm-3m", "property": "orbital make-up of the electronic states", "method": {"name": "r²SCAN, with Löwdin's projections of the states", "program": "our DFT code", "known_error": "In our tests on 61 crystals, our DFT code and VASP agreed within 0.05 eV on a centre and 1 point on a share nine times in ten, but another choice of orbitals often changes a share by 10 to 60% of itself, and typically moves a centre by 0.1 eV, or by 0.3 for an early metal's d and 0.7 for a metal's p."}, "notes": ["Our DFT code projects the states on free atoms' orbitals, made orthogonal by Löwdin's method, and our own script averages over energy, so counts and shares are approximate.", "A shell's centre is the mean energy of the middle 80% of its filled states, over all its element's atoms, and its marks are the means around their 10% and 90% points. Its count includes its share of the bonds, so a formally empty shell has one too.", "Energies are from the Fermi level, and states are counted down to −17 eV. A shell may have gaps between its marks, so its centre is a mean and needn't be a level. Weight in a distant band can pull a mark far out, and the centre too.", "Densities of states are of both spins, and are converged to about 5%, except beside narrow peaks and in dips. Those at the Fermi level are averaged over about 0.1 eV, so beside a steep edge they take in its tail.", "The rest of the states lies in shells that aren't named, such as most elements' outer s, or in no orbital, as between the atoms. Most metals' empty p shells aren't projected on, so their neighbours' counts and shares take in part of that weight."], "caution": "The crystal's structure or ground state is in some doubt; see the notes after the results.", "values": {"filled_shells": {"Ti 3d": {"electrons_per_atom": 2.7, "centre_eV": -1.17, "lower_mark_eV": -2.8, "upper_mark_eV": -0.1}, "Nb 4d": {"electrons_per_atom": 4.3, "centre_eV": -1.64, "lower_mark_eV": -3.2, "upper_mark_eV": -0.3}}, "states_at_the_fermi_level_per_eV_per_atom": 1.43, "mean_states_per_eV_per_atom_in_ranges_from_the_fermi_level": {"−1.5 to 0 eV": 1.54, "−0.3 to 0 eV": 1.75, "0 to 0.3 eV": 1.19, "0 to 1.5 eV": 0.68}, "shares_at_the_fermi_level_percent": {"Nb 4d": 78, "Ti 3d": 8, "the rest": 14}, "states_at_the_fermi_level_per_eV_per_atom_of_its_element": {"Ti 3d": 1.9, "Nb 4d": 1.18}}, "structure": {"cell": {"a": 6.601}, "sites": [["Ti", "1a", 0, 0, 0], ["Nb", "1b", 0.5, 0.5, 0.5], ["Nb", "3c", 0, 0.5, 0.5], ["Nb", "3d", 0.5, 0, 0], ["Nb", "8g", 0.2508, 0.2508, 0.2508]], "relaxed_in": "r²SCAN", "starting_structure": "a calculated one from the Open Quantum Materials Database"}, "ground_state": {"method": "r²SCAN", "program": "our DFT code", "energy_above_hull_meV_per_atom": 9, "magnetic_order": "antiferromagnetic", "kind_of_order_is_decided_in_this_method": false}, "notes_on_the_results": {"notes": ["Within 1.5 eV of the Fermi level the density of states, per eV and atom and averaged over about 0.1 eV, is highest (2.03) at the lower end of that range. Within 1.5 eV of the Fermi level it is lowest (0.42) at +1.05 eV.", "The remaining notes are on the crystal's structure and ground state.", "The magnetic order is undecided, since the lowest states are too close to rank with confidence. DFT often gives a metal weak moments that the real one lacks, so this one's may not be real."]}, "run_times": {"this_property": ["Our DFT code, r²SCAN single point with density of states, 2 runs (32 atoms, 9×9×9 k-mesh for the density of states, spin-polarised): 2.5 min (5×5×5 k-mesh) and 3.4 min (7×7×7 k-mesh) on 16 vCPUs (Intel Xeon)."]}}